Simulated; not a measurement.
{"formula": "K2TiF6", "space_group": "P-3m1", "property": "elastic stiffness", "method": {"name": "r²SCAN, from the stresses under strains of about 1% with the atoms relaxed, at 0 K", "program": "dft", "known_error": "In our tests of r²SCAN on semiconductors and insulators without moments, the bulk modulus was typically 6% from the measured one (167 crystals), and the shear modulus 4%, mostly too high (57)."}, "notes": ["The constants are the independent ones, in Voigt's notation, with x along a and y in the plane of a and b.", "The first three moduli are a polycrystal's, as Hill's means of Reuss's and Voigt's bounds, and they give the sound speeds and the Debye temperature. The hydrostatic bulk modulus is a single crystal's, in the limit of zero pressure. The minimum conductivity is Cahill's estimate of what vibrations alone would carry in the same solid fully disordered, at high temperature, and isn't the crystal's.", "An elastically stable crystal can still have unstable vibrations.", "The remaining notes are on the crystal's structure and ground state.", "The gap of a halide in r²SCAN is typically 25 to 35% too narrow, by our tests."], "caution": "The crystal's structure or ground state is in some doubt; see the notes after the results.", "structure": {"cell": {"a": 5.7, "c": 4.603}, "sites": [["K", "2d", "1/3", "2/3", 0.2998], ["Ti", "1a", 0, 0, 0], ["F", "6i", 0.1576, 0.8424, 0.7735]], "relaxed_in": "r²SCAN", "starting_structure": "a measured one from the Crystallography Open Database"}, "values": {"bulk_modulus_GPa": 33.9, "shear_modulus_GPa": 17.0, "young_modulus_GPa": 43.7, "poisson_ratio": 0.29, "elastically_stable": true, "elastic_constants_GPa": {"C11": 65.5, "C12": 23.4, "C13": 19.0, "C33": 53.5, "C44": 13.2, "C14": -3.1}, "density_g_per_cm3": 3.08, "hydrostatic_bulk_modulus_GPa": 33.7, "bulk_modulus_bounds_GPa": [33.7, 34.1], "shear_modulus_bounds_GPa": [16.3, 17.7], "universal_anisotropy_index": 0.43, "bulk_over_shear_modulus": 1.99, "young_moduli_along_x_y_z_GPa": [52.8, 52.8, 45.4], "linear_compressibilities_along_x_y_z_per_TPa": [8.55, 8.55, 12.6], "longitudinal_sound_speed_km_per_s": 4.29, "transverse_sound_speed_km_per_s": 2.35, "mean_sound_speed_km_per_s": 2.62, "debye_temperature_K": 321, "minimum_lattice_thermal_conductivity_W_per_m_K": 0.85}, "measured": ["Measured: density 3.012 g/cm³ (relative density).", "Measured: density 3.012 g/cm³ (trigonal, 288 K).", "Measured: density 3.012 g/cm³ (trigonal)."], "ground_state": {"method": "r²SCAN", "program": "dft", "energy_above_hull_meV_per_atom": 0, "magnetic_order": "none"}, "notes_on_the_results": {"notes": ["The remaining notes are on the crystal's structure and ground state.", "Learned potentials relaxed some other structures of this formula and put them higher, and DFT didn't calculate them, so one may still be lower."]}, "run_times": {"this_property": ["r²SCAN relaxation in a fixed cell for the elastic constants, 4 runs (9 atoms, 175 k-points): from 7 s to 11 s (both of those: 4 steps) on 16 vCPUs (AMD EPYC), summing to 35 s.", "r²SCAN relaxation in a fixed cell for the elastic constants (9 atoms, 175 k-points, 1 step): 9 s on 4 vCPUs (AMD EPYC).", "Together these used 9.9 vCPU-minutes."]}}